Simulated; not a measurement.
{"formula": "UO3", "space_group": "Pm-3m", "property": "self-trapping of a carrier as a small polaron", "of": {"carrier": "hole"}, "method": {"name": "r²SCAN supercell at one k-point, searched from several distortions in PBEsol, with the carrier's self-interaction avoided by taking its energy from an orbital of the distorted, neutral cell and its forces from a run with a twentieth of it, and corrected for the cell's size", "program": "VASP 6.6.1, with our DFT code for the permittivities, and pydefect 0.10.1 for the correction", "known_error": "In 34 cases in oxides and halides, of which only three were free holes, it agreed with measurement on whether a carrier traps itself."}, "notes": ["A starting distortion around a single atom was calculated for O and U.", "The values leave out spin–orbit coupling.", "The remaining notes are on the crystal's structure and ground state.", "A real form can lie above another if it is made at high pressure or temperature. DFT can also misrank two forms, as r²SCAN puts rutile above anatase, and hcp Co above bcc.", "Where empty 5f levels set the gap, that in r²SCAN can be far narrower than a hybrid functional's, and we haven't tested it against measurement.", "With spin–orbit coupling a gap in r²SCAN is usually too narrow, so it needn't be nearer the real one than the gap without."], "caution": "Some of these results are doubtful; see the notes after them.", "values": {"trapping_energy_eV": 0.0}, "structure": {"cell": {"a": 4.14}, "sites": [["U", "1a", 0, 0, 0], ["O", "3d", 0.5, 0, 0]], "relaxed_in": "r²SCAN", "starting_structure": "a measured one from the Crystallography Open Database"}, "ground_state": {"method": "r²SCAN", "program": "our DFT code", "energy_above_hull_meV_per_atom": 19, "magnetic_order": "none"}, "notes_on_the_results": {"notes": ["The perfect crystal gains by a distortion that a defect or a carrier set off in another calculation, so it is probably unstable at 0 K, and these numbers are for the undistorted form.", "The supercell has 48 atoms, and its images lie 10.1 Å apart. In that cell, at one mean-value k-point, away from Γ, VASP relaxed three starting distortions with PBEsol, and then with r²SCAN the lowest that stayed localised and the likeliest that didn't. In r²SCAN, at that k-point, the undistorted cell's highest filled orbital is 65% on O and 35% on U, counting only what lies within spheres about the atoms.", "No self-trapped hole was found. Held on a pair of O that were 2.93 Å apart, it costs 0.22 eV more than a free hole at the valence-band top, and is on the verge of spreading out. So the trapping energy is given as 0. A large polaron, wider than the cell, isn't ruled out.", "The remaining notes are on the crystal's structure and ground state.", "The crystal lies 19 meV per atom above another structure of this formula, one from our own calculations in space group I4/mmm."]}, "run_times": {"this_property": ["Our DFT code, r²SCAN single point (4 atoms, 128 k-points): 2 s on 4 vCPUs (AMD EPYC).", "Our DFT code, r²SCAN DFPT Γ-point phonons, permittivity and Born charges with their ground state (4 atoms, 256 k-points, 256-point k-mesh for the field's response in a reduced basis, 800-point k-mesh for the sum of the electric susceptibility): 91 s on 4 vCPUs (Intel Xeon).", "pydefect, finite-size charge corrections, 5 runs: 2 to 4 s each on 4 vCPUs (AMD EPYC), summing to 12 s."]}}